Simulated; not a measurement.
{"title": "On β-ZrF₄(-111), one Zr atom takes 4 H in exchange for the surface's halide", "sort": "ligand exchange", "process": "A model of a step in thermal atomic layer etching. Materials and reagents are varied systematically, so this pair needn't be a known or workable etch.", "surface": "β-ZrF₄(-111). The reacting atom is one of the top Zr atoms, chosen for its low coordination. It starts with 6 F as neighbours, of which 1 F is terminal.", "notation": "Each energy is that of its equation's right side less the left, so it's negative where energy is released. What isn't in square brackets is a gas.", "series": [{"series": "On fluorides and fluorinated surfaces, a metal atom takes 4 H in exchange for the surface's halide", "what_changes": "the surface", "here": "β-ZrF₄(-111)"}, {"series": "On surfaces of ZrF₄, a metal atom takes 4 H in exchange for the surface's halide", "what_changes": "the face or the site", "here": "β-ZrF₄(-111)"}, {"series": "On β-ZrF₄(-111), one Zr atom takes 4 of an anionic ligand in exchange for the surface's halide", "what_changes": "the ligand", "here": "H"}, {"series": "On β-ZrF₄(-111), one Zr atom takes one H after another", "what_changes": "their number", "here": 4}, {"series": "On fluorides and fluorinated surfaces, a metal atom takes as many H as its valence", "what_changes": "the surface", "here": "β-ZrF₄(-111)"}], "method": {"slab": "The slab was cut from the crystal, at r²SCAN+rVV10's lattice, as a stoichiometric and nonpolar one whose ending the learned potential PET-MAD chose. Both its sides were relaxed in r²SCAN+rVV10 before its lowest atoms were held. For this record DFT relaxed all but the 40 held atoms of the slab's 135 (Zr₂₇F₁₀₈), in a periodic cell of 12.59 by 15.35 Å at 112° (1.80 nm²) that is 30 Å high.", "dft": "Plane-wave PAW DFT in our DFT code, with a cutoff of 570 eV (around which the plane waves fade out), the Γ point alone, Gaussian smearing of 0.02 eV and a dipole correction. Each gas is one molecule in a box, at the same cutoff. Structures were converged on r²SCAN+rVV10's own forces, to 0.03 eV/Å unless a doubt says otherwise, by our optimiser, in which a learned potential only chooses the next point. Each energy is then a single point with a search for lower electronic states, magnetic ones included. The values in HSE06-D3(BJ), rev-vdW-DF2, RPBE and ωB97M-V are such single points on r²SCAN+rVV10's structures, and not those methods' own minima or saddles. RPBE has no dispersion term, so can put a state that dispersion binds, as it does a large adsorbed molecule, far too high.", "search": "Each changed surface was searched with the potential PET-MAD-S 1.6, learned from r²SCAN without spin, with D3(BJ) added, in 432 to 480 relaxations from random starts, short hot dynamics, ligands placed anew and hops of anions. Only forms in which every ligand is whole and bonded to the reacting atom, and no other metal atom has moved by over 1.6 Å, were counted. Those counts include a deeper search, from new starts and with more moves of anions, for the surface with 3 H on its Zr atom and 3 F fewer, the surface with 4 H on its Zr atom and 4 F fewer and the surface without its Zr atom and 4 F. The vacancy was also searched without the limit on moves, which gained 0.1 eV at most. More starts were then made from these states' forms and their relatives' (with other ligands, or more or fewer, on this slab or a like one), and most were first relaxed and ranked with a second learned potential. Such a start led DFT to the given form of [the surface with 3 H on its Zr atom and 3 F fewer] and [the surface with 4 H on its Zr atom and 4 F fewer]. This record's counts and times leave out that ranking, and the starts that weren't kept. Molecules' shapes and spins were searched with the learned potential OrbMol-v2. DFT relaxed the lowest one or few of each, and its own lowest is given. A lower form may exist.", "crystal": "The bulk crystal is ZrF₄ in the space group C2/c, relaxed in r²SCAN+rVV10, with a 3×3×4 mesh of k-points."}, "known_errors": ["This sort missed our check against the temperatures at which chlorosilanes and TiCl₄ begin to etch fluoride powders, which tests only an order. Over 17 cases, the energy of an atom's whole removal from one flat face in r²SCAN+rVV10 put 28 of 38 like pairs (74%) in the measured order, where the mark was 75% and chance gives 50%. Those cases rest on seven slabs, and no other ligand or sort of surface was tested.", "A search with twice the effort and another seed led DFT to a form of one of the changed surfaces over 0.1 eV lower in 11 of 46 repeated cases (by up to 1.33 eV). Those repeats were made without any deeper search. On halides, slabs with 1.5 to 2.1 times the atoms changed 12 cases' energies by 0.076 eV on average (2.1% of their mean size), and by at most 0.22. VASP, on the same structures and where it found the same total moments, changed 26 cases' energies by 0.035 eV on average (1.3% of their mean size), and by at most 0.18. A finer k-mesh changed 24 cases' energies by 0.007 eV on average (0.2% of their mean size), and by at most 0.08.", "With two or more ligands on the atom, one search alone can miss a far lower form. ", "Molecules and crystals passed our check of the changes between like cases, against measured or tabulated enthalpies, which include the vibrations that these energies lack. r²SCAN+rVV10's mean errors, with their shares of the enthalpies' mean size, were 0.17 eV (5%) for 19 sublimations of halides, 0.10 eV (9%) for 13 gaseous dimers and adducts, 0.31 eV (33%) for 9 gas reactions that each exchange two to four F for Cl (half of it from InF₃ alone) and 0.33 eV (35%) for 4 reactions that form gaseous acetylacetonates. In the first two groups its values mostly lie above the enthalpies. On r²SCAN+rVV10's structures the four shares were 4, 8, 50 and 52% in HSE06-D3(BJ); 11, 10, 39 and 46% in rev-vdW-DF2; 43, 42, 41 and 53% in RPBE; 4, 5, 35 and 24% in ωB97M-V.", "Energies are electronic ones, extrapolated to no smearing, with no zero-point, thermal or entropy terms and no spin–orbit coupling. They hold for this slab and coverage, and the slab's size wasn't varied for this case.", "These are differences between minima. No barrier was calculated, nor any decomposition of the ligands, and each gas is the one written molecule, though some would condense or form larger ones."], "values": [{"quantity": "energy to take up the last ligand from its acid", "definition": "[the surface with 3 H on its Zr atom and 3 F fewer] + H₂ → [the surface with 4 H on its Zr atom and 4 F fewer] + HF", "eV": {"r²SCAN+rVV10": 1.91, "HSE06-D3(BJ)": 1.6, "rev-vdW-DF2": 1.77, "RPBE": 1.5, "ωB97M-V": 1.82}, "agreement": "The 4 methods with dispersion agree on the sign, and span 0.31 eV, or 16% of r²SCAN+rVV10's value. RPBE, without dispersion, has the same sign as r²SCAN+rVV10."}, {"quantity": "energy for the atom to leave with its ligands", "definition": "[the surface with 4 H on its Zr atom and 4 F fewer] → [the surface without its Zr atom and 4 F] + ZrH₄", "eV": {"r²SCAN+rVV10": 4.48, "HSE06-D3(BJ)": 4.59, "rev-vdW-DF2": 4.21, "RPBE": 3.25, "ωB97M-V": 4.15}, "agreement": "The 4 methods with dispersion agree on the sign, and span 0.44 eV, or 10% of r²SCAN+rVV10's value. RPBE, without dispersion, has the same sign as r²SCAN+rVV10."}, {"quantity": "energy for the atom to leave as its plain halide", "definition": "[the starting surface] → [the surface without its Zr atom and 4 F] + ZrF₄", "eV": {"r²SCAN+rVV10": 2.75, "HSE06-D3(BJ)": 2.41, "rev-vdW-DF2": 2.02, "RPBE": 0.52, "ωB97M-V": 2.74}, "agreement": "The 4 methods with dispersion agree on the sign, and span 0.73 eV, or 27% of r²SCAN+rVV10's value. RPBE, without dispersion, has the same sign as r²SCAN+rVV10."}, {"quantity": "energy of the whole removal from this site", "definition": "[the starting surface] + 4 H₂ → [the surface without its Zr atom and 4 F] + ZrH₄ + 4 HF", "eV": {"r²SCAN+rVV10": 12.43, "HSE06-D3(BJ)": 11.36, "rev-vdW-DF2": 11.58, "RPBE": 9.64, "ωB97M-V": 11.92}, "agreement": "The 4 methods with dispersion agree on the sign, and span 1.07 eV, or 9% of r²SCAN+rVV10's value. RPBE, without dispersion, has the same sign as r²SCAN+rVV10."}, {"quantity": "energy of the whole removal from the bulk crystal", "definition": "[one Zr atom's share of the bulk crystal] + 4 H₂ → ZrH₄ + 4 HF", "eV": {"r²SCAN+rVV10": 12.28, "HSE06-D3(BJ)": 11.23, "rev-vdW-DF2": 11.45, "RPBE": 9.5, "ωB97M-V": 11.8}, "agreement": "The 4 methods with dispersion agree on the sign, and span 1.05 eV, or 9% of r²SCAN+rVV10's value. RPBE, without dispersion, has the same sign as r²SCAN+rVV10."}, {"quantity": "energy to take up the last ligand from another reagent", "definition": "[the surface with 3 H on its Zr atom and 3 F fewer] + SiH₄ → [the surface with 4 H on its Zr atom and 4 F fewer] + SiH₃F", "eV": {"r²SCAN+rVV10": 0.75, "HSE06-D3(BJ)": 0.61, "rev-vdW-DF2": 0.67, "RPBE": 0.53, "ωB97M-V": 0.71}, "agreement": "The 4 methods with dispersion agree on the sign, and span 0.14 eV, or 19% of r²SCAN+rVV10's value. RPBE, without dispersion, has the same sign as r²SCAN+rVV10."}, {"quantity": "energy of the whole removal from this site by that reagent", "definition": "[the starting surface] + 4 SiH₄ → [the surface without its Zr atom and 4 F] + ZrH₄ + 4 SiH₃F", "eV": {"r²SCAN+rVV10": 7.81, "HSE06-D3(BJ)": 7.36, "rev-vdW-DF2": 7.18, "RPBE": 5.75, "ωB97M-V": 7.51}, "agreement": "The 4 methods with dispersion agree on the sign, and span 0.63 eV, or 8% of r²SCAN+rVV10's value. RPBE, without dispersion, has the same sign as r²SCAN+rVV10."}], "notes": ["In the search for the surface with 3 H on its Zr atom and 3 F fewer, the learned potential met a form 2.91 eV below the given one, in which a ligand broke up or bonded to another atom than a metal's, and which DFT didn't calculate. That potential is unreliable where electrons pass to such a metal: it put a hydride on ZrF₄ 2.2 eV lower with its H moved to an F, which in r²SCAN+rVV10 is 2.7 eV higher.", "With 3 H, a form with a ligand on a neighbouring atom may lie lower.", "With 3 H, 2 H lie under the surface, and no way there was calculated. So that state's energy isn't that of binding on top.", "With 3 H, the Zr atom has moved 3.1 Å from its site.", "In the search for the surface with 4 H on its Zr atom and 4 F fewer, the learned potential met a form 2.77 eV below the given one, in which a ligand broke up or bonded to another atom than a metal's, and which DFT didn't calculate. That potential is unreliable where electrons pass to such a metal: it put a hydride on ZrF₄ 2.2 eV lower with its H moved to an F, which in r²SCAN+rVV10 is 2.7 eV higher.", "With 4 H, a form with a ligand on a neighbouring atom may lie lower.", "With 4 H, 2 H lie under the surface, and no way there was calculated. So that state's energy isn't that of binding on top.", "With 4 H, the Zr atom has moved 3.1 Å from its site."], "states": {"about": "All of these are r²SCAN+rVV10's, unless a key names another method. An atom's number is its place in the cell, and a bonded neighbour is any atom within about 1.3 times the sum of the covalent radii. A slab's gap and edges are those of the whole thin slab at its k-points, surface states and underside included, so they aren't the material's own. Where a molecule has no bound empty level, its LUMO is a state of its box. The dipole is the whole cell's, and is positive where its positive end is on top. Numbers differ from state to state. Positions are those of the reacting atom, its ligands and their bonded neighbours, or of the atoms around a vacancy, with the vacuum along +z.", "each": [{"state": "the starting surface", "formula": "Zr₂₇F₁₀₈", "bonded_neighbours_Å": {"Zr17": "F112 1.88, F49 1.99, F70 2.06, F61 2.09, F73 2.10, F77 2.11"}, "bonds_that_tie_it_to_the_surface_Å": {"Zr17": [1.99, 2.06, 2.09, 2.1, 2.11]}, "bader_charges_e": {"Zr17": 2.89}, "gap_eV": {"r²SCAN+rVV10": 5.53, "HSE06-D3(BJ)": 7.02}, "band_edges_from_the_vacuum_eV": {"r²SCAN+rVV10": {"highest_filled": -10.1, "lowest_empty": -4.57}, "HSE06-D3(BJ)": {"highest_filled": -11.23, "lowest_empty": -4.21}}, "dipole_e_Å": 0.5, "positions_Å": "Zr17 1.14 2.70 14.74; F49 -0.49 1.56 14.67; F61 -0.09 4.36 14.44; F70 2.49 1.14 14.52; F73 2.74 4.02 14.41; F77 0.91 2.79 12.64; F112 1.22 2.90 16.60"}, {"state": "the surface with 3 H on its Zr atom and 3 F fewer", "formula": "Zr₂₇H₃F₁₀₅", "other_starts_relaxed_by_dft_lie_higher_by_eV": [0.49, 0.76, 0.86, 0.86], "bonded_neighbours_Å": {"Zr17": "F109 1.89, F59 2.08, F71 2.13, F108 2.26, F72 2.27, H134 1.93, H135 2.01, H133 2.14"}, "bonds_that_tie_it_to_the_surface_Å": {"Zr17": [2.08, 2.13, 2.26, 2.27]}, "ligands'_bonds_to_metal_atoms_Å": ["H: H133–Zr10 1.99, H133–Zr15 2.27, H133–Zr17 2.14", "H: H134–Zr15 1.98, H134–Zr17 1.93", "H: H135–Zr15 1.97, H135–Zr17 2.01"], "rise_from_its_starting_place_Å": -0.06, "bader_charges_e": {"Zr17": 2.62, "H133": -0.52, "H134": -0.49, "H135": -0.52, "sum over the ligands": -1.53}, "gap_eV": {"r²SCAN+rVV10": 4.39, "HSE06-D3(BJ)": 5.37}, "dipole_e_Å": 0.7}, {"state": "the surface with 4 H on its Zr atom and 4 F fewer", "formula": "Zr₂₇H₄F₁₀₄", "other_starts_relaxed_by_dft_lie_higher_by_eV": [0.09, 0.09, 0.59, 0.82, 0.86, 1.23, 1.27], "bonded_neighbours_Å": {"Zr17": "F108 1.89, F59 2.09, F71 2.14, F72 2.28, H134 1.92, H135 2.01, H132 2.09, H133 2.11"}, "bonds_that_tie_it_to_the_surface_Å": {"Zr17": [2.09, 2.14, 2.28]}, "ligands'_bonds_to_metal_atoms_Å": ["H: H132–Zr10 1.92, H132–Zr17 2.09", "H: H133–Zr10 1.99, H133–Zr15 2.27, H133–Zr17 2.11", "H: H134–Zr15 1.98, H134–Zr17 1.92", "H: H135–Zr15 1.97, H135–Zr17 2.01"], "rise_from_its_starting_place_Å": -0.09, "bader_charges_e": {"Zr17": 2.55, "H132": -0.48, "H133": -0.52, "H134": -0.49, "H135": -0.52, "sum over the ligands": -2.01}, "gap_eV": {"r²SCAN+rVV10": 4.24, "HSE06-D3(BJ)": 5.18}, "band_edges_from_the_vacuum_eV": {"r²SCAN+rVV10": {"highest_filled": -8.67, "lowest_empty": -4.43}, "HSE06-D3(BJ)": {"highest_filled": -9.3, "lowest_empty": -4.11}}, "dipole_e_Å": 0.75, "positions_Å": "Zr10 4.17 5.79 13.91; Zr15 1.21 8.30 12.48; Zr17 1.11 5.83 14.65; F59 -0.09 4.26 13.96; F71 2.69 4.41 14.43; F72 -1.12 6.29 14.66; F108 0.81 5.97 16.51; H132 3.00 6.46 15.27; H133 2.47 6.55 13.21; H134 1.25 7.73 14.38; H135 0.48 6.51 12.86"}, {"state": "H₂", "formula": "H₂", "bonded_neighbours_Å": {"H1": "H2 0.74"}, "bader_charges_e": {"H1": 0.0, "H2": 0.0}}, {"state": "HF", "formula": "HF", "bonded_neighbours_Å": {"H1": "F2 0.92"}, "bader_charges_e": {"H1": 0.72, "F2": -0.72}}, {"state": "the surface without its Zr atom and 4 F", "formula": "Zr₂₆F₁₀₄", "other_starts_relaxed_by_dft_lie_higher_by_eV": [0.15, 0.15, 0.18, 0.33], "bonded_neighbours_Å": {"F58": "Zr11 1.89", "F73": "Zr9 2.07, Zr12 2.27", "F67": "Zr14 1.88", "F107": "Zr10 1.88", "Zr11": "F58 1.89, F71 2.02, F105 2.02, F70 2.05, F44 2.08, F59 2.09", "Zr10": "F107 1.88, F55 2.07, F75 2.08, F56 2.09, F57 2.11, F52 2.13, F110 2.28", "Zr5": "F113 1.87, F95 1.99, F102 2.05, F40 2.07, F38 2.07, F94 2.14", "Zr12": "8 F at 2.07 to 2.27"}, "gap_eV": {"r²SCAN+rVV10": 5.57, "HSE06-D3(BJ)": 7.06}, "dipole_e_Å": 0.59, "positions_Å": "Zr5 -2.68 0.66 13.76; Zr10 4.08 5.87 13.94; Zr11 -1.80 5.21 13.11; Zr12 3.36 3.15 10.77; F58 -1.34 3.99 14.48; F67 3.82 1.12 14.95; F73 1.38 3.25 11.87; F107 3.25 5.22 15.50"}, {"state": "ZrH₄", "formula": "ZrH₄", "bonded_neighbours_Å": {"Zr1": "H3 1.85, H5 1.85, H2 1.85, H4 1.85"}, "bader_charges_e": {"Zr1": 2.16, "H2": -0.54, "H3": -0.54, "H4": -0.54, "H5": -0.54}, "homo_lumo_gap_eV": {"r²SCAN+rVV10": 4.26, "HSE06-D3(BJ)": 5.3}, "positions_Å": "Zr1 8.04 8.03 7.96; H2 7.31 6.70 6.91; H3 9.29 7.28 9.10; H4 6.71 8.83 8.95; H5 8.86 9.29 6.89"}, {"state": "ZrF₄", "formula": "ZrF₄", "bonded_neighbours_Å": {"Zr1": "F5 1.90, F3 1.90, F2 1.90, F4 1.90"}, "bader_charges_e": {"Zr1": 2.75, "F5": -0.69}}, {"state": "SiH₄", "formula": "SiH₄", "bonded_neighbours_Å": {"Si1": "H2 1.48, H4 1.48, H3 1.48, H5 1.48"}, "bader_charges_e": {"Si1": 2.77, "H5": -0.69}}, {"state": "SiH₃F", "formula": "SiH₃F", "bonded_neighbours_Å": {"Si1": "H3 1.48, H2 1.48, H4 1.48, F5 1.60"}, "bader_charges_e": {"Si1": 2.96, "H4": -0.7, "F5": -0.87}}]}, "run_times": ["r²SCAN+rVV10 relaxation in our DFT code, with the learned potential PET-MAD choosing the steps, 24 runs (130 to 135 atoms): 48 to 305 s each on 16 vCPUs (AMD EPYC, AMD EPYC 9755, Intel Xeon).", "r²SCAN+rVV10 single point in our DFT code, with a search for lower electronic states, 24 runs (130 to 135 atoms): 89 to 1,045 s each on 16 vCPUs (AMD EPYC, AMD EPYC 9755, Intel Xeon, Intel Xeon 6975P-C).", "search for low forms with the learned potential PET-MAD and D3(BJ), 11 runs (130 to 135 atoms): 1,748 to 4,990 s each on 16 vCPUs (AMD EPYC, Intel Xeon).", "search for low forms with the learned potential PET-MAD and D3(BJ) (135 atoms): 2,997 s on 32 vCPUs (AMD EPYC).", "rev-vdW-DF2 single point in our DFT code, with a search for lower electronic states, 5 runs (130 to 135 atoms): 48 to 143 s each on 16 vCPUs (AMD EPYC, AMD EPYC 9755).", "RPBE single point in our DFT code, with a search for lower electronic states, 5 runs (130 to 135 atoms): 39 to 138 s each on 16 vCPUs (AMD EPYC, AMD EPYC 9755).", "HSE06-D3(BJ) single point in our DFT code, with a search for lower electronic states, 3 runs (130 to 135 atoms): 20 to 23 s each on one H200.", "ωB97M-V single point in our DFT code, with a search for lower electronic states, 3 runs (135 atoms): 58 to 63 s each on one H100.", "HSE06-D3(BJ) single point in our DFT code, with a search for lower electronic states, 2 runs (135 atoms): 21 s each on one H100.", "search for a molecule's low forms with the learned potential OrbMol-v2, 6 runs (2 to 5 atoms): 13 to 16 s each on 8 vCPUs (AMD EPYC, Intel Xeon).", "r²SCAN+rVV10 relaxation of a molecule in our DFT code, with the learned potential OrbMol-v2 choosing the steps, 6 runs (2 to 5 atoms): 10 to 42 s each on 16 vCPUs (AMD EPYC, Intel Xeon).", "r²SCAN+rVV10 single point of a molecule in our DFT code, with a search for lower electronic states, 6 runs (2 to 5 atoms): 32 to 100 s each on 8 vCPUs (AMD EPYC, AMD EPYC 9755).", "rev-vdW-DF2 single point of a molecule in our DFT code, with a search for lower electronic states, 6 runs (2 to 5 atoms): 16 to 53 s each on 8 vCPUs (AMD EPYC, Intel Xeon).", "RPBE single point of a molecule in our DFT code, with a search for lower electronic states, 6 runs (2 to 5 atoms): 8 to 28 s each on 8 vCPUs (AMD EPYC, Intel Xeon).", "HSE06-D3(BJ) single point of a molecule in our DFT code, with a search for lower electronic states, 5 runs (2 to 5 atoms): 19 to 60 s each on 8 vCPUs (AMD EPYC, Intel Xeon).", "ωB97M-V single point of a molecule in our DFT code, with a search for lower electronic states, 5 runs (2 to 5 atoms): 66 to 215 s each on 8 vCPUs (AMD EPYC, AMD EPYC 9755).", "ωB97M-V single point in our DFT code, with a search for lower electronic states, 2 runs (130 atoms): 57 to 63 s each on one H200.", "HSE06-D3(BJ) single point of a molecule in our DFT code, with a search for lower electronic states (5 atoms): 12 s on one H200.", "ωB97M-V single point of a molecule in our DFT code, with a search for lower electronic states (5 atoms): 14 s on one H200.", "r²SCAN+rVV10 single point of the bulk crystal in our DFT code, with a search for lower electronic states (30 atoms): 18 s on 16 vCPUs (AMD EPYC).", "rev-vdW-DF2 single point of the bulk crystal in our DFT code, with a search for lower electronic states (30 atoms): 11 s on 16 vCPUs (AMD EPYC).", "RPBE single point of the bulk crystal in our DFT code, with a search for lower electronic states (30 atoms): 10 s on 16 vCPUs (AMD EPYC).", "HSE06-D3(BJ) single point of the bulk crystal in our DFT code, with a search for lower electronic states (30 atoms): 23 s on one H200.", "ωB97M-V single point of the bulk crystal in our DFT code, with a search for lower electronic states (30 atoms): 36 s on one H200."]}